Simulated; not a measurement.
{"formula": "Nb12ZnSn3", "space_group": "Pmmm", "property": "Bader charges", "method": {"name": "r²SCAN, with Bader's analysis of the density", "program": "our DFT code", "known_error": "In our tests on over 100 crystals, our DFT code's and VASP's mean charges of an element differed by 0.01 e in the median, and by about 0.3 e at most, in perchlorates, where our DFT code's match a calculation with all the electrons."}, "notes": ["Sites are numbered by element in the order of the structure's list, and are given only where an element's atoms differ by 0.05 e or more.", "A Bader charge is not an oxidation state: in a salt it's usually smaller, and in an alloy it also counts how the atoms share the space.", "Our own script averages the atoms' charges, and gives any maximum of the density on a bond between two like atoms of a non-metal or metalloid to those atoms.", "Electrons between the atoms, as in an electride, count as an atom's unless the density has a maximum there.", "The values leave out spin–orbit coupling."], "values": {"mean_charges_e": {"Nb": 0.31, "Zn": -0.7, "Sn": -0.99}, "charges_of_unlike_sites_e": {"Nb1": 0.27, "Nb2": 0.33, "Nb3": 0.26, "Nb4": 0.36, "Nb5": 0.31}, "mean_basin_volumes_Å3": {"Nb": 17.5, "Zn": 16.3, "Sn": 22.2}}, "structure": {"cell": {"a": 5.272, "b": 5.259, "c": 10.544}, "sites": [["Nb", "2i", 0.2589, 0, 0], ["Nb", "2j", 0.2441, 0, 0.5], ["Nb", "2r", 0, 0.5, 0.1194], ["Nb", "2r", 0, 0.5, 0.3721], ["Nb", "4v", 0.5, 0.2518, 0.2432], ["Zn", "1f", 0.5, 0.5, 0], ["Sn", "1h", 0.5, 0.5, 0.5], ["Sn", "2q", 0, 0, 0.2498]], "relaxed_in": "r²SCAN", "starting_structure": "a calculated one from the Alexandria database"}, "ground_state": {"method": "r²SCAN", "program": "our DFT code", "energy_above_hull_meV_per_atom": 35, "magnetic_order": "none"}, "run_times": {"this_property": ["Our DFT code, r²SCAN single point with Bader charges (16 atoms, 294 k-points): 16 s on 16 vCPUs (AMD EPYC)."]}}